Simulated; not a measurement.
{"property": "binding energies and charge levels of a defect pair", "host": "monoclinic HfO₂", "formula": "HfO2", "space_group": "P2_1/c", "defect": "In on a site of Hf next to S on a site of O", "symbol": "In_Hf–S_O", "method": "The defects' values and the gaps are calculated by DFT, and not measured. The main ones are the hybrid HSE06's, with PBE0's and r²SCAN's beside them where those were obtained. The program is the DFT code, a plane-wave PAW code, at 420 eV, with one mean-value k-point in each supercell. In every functional the cell is held at r²SCAN's lattice, and the host's sites and the distances between them are r²SCAN's. At each charge r²SCAN relaxed many starts in the small cell (sites, bonds made or broken, spins and random moves), and the best of those in the main cell. HSE06 then relaxed the best few at the charges that might be stable, with further starts where a carrier might settle on one atom. PBE0, whose gap is wider, relaxed HSE06's lowest states again. Charged cells have Kumagai and Oba's correction (Phys. Rev. B 89, 195205), by our own code, with the static permittivity. Band edges are the perfect crystal's in the same functional, a hybrid's from a coarse mesh plus r²SCAN's change to a fine one, and they aren't shifted to the measured gap. As a check of the size, r²SCAN's lowest structures were relaxed again in the large cell. There is no spin–orbit coupling, dispersion term or vibrational energy. Each run's spin is collinear and fixed. Open shells with no net spin were tried only on dangling bonds in a covalent crystal, or where some moments had turned over by themselves. Holes on separate anions were mostly tried only with parallel spins, so their net spin is undecided.", "known_error": "Against 60 measured levels of pairs, most of them in Si and none a deep one in an oxide, this method's HSE06 missed by 0.09 eV on average and by at most 0.42, so close levels or spins may be in the wrong order, and 14 of the 60 came out metastable or at or beyond a band's edge. Against 18 measured binding energies HSE06 missed by 0.21 eV on average and by at most 0.74, nearly always binding too strongly. Other functionals' values weren't checked against measurements. Levels in wide-gap oxides and nitrides are probably less sure, since they move with the share of exact exchange. The large cell moved about 95% of r²SCAN's levels and bindings by 0.09 eV or less, though it tends to move a layered host's further. Searching 61 defects again, with three times the random moves, found a lower state in HSE06 for 5 of them, by 0.2 to 0.5 eV, and at 7 of 183 stable charges.", "definitions": "The two parts are nearest neighbours of their kinds of site, and an interstitial lies beside its partner or on an atom beside it. A binding energy is the separate parts' energy less the pair's, so it's positive where they attract. At a fixed charge the parts share it in the cheapest way that their counted states allow, which may leave a hole (h⁺) or an electron (e⁻) to the crystal. At a given Fermi level each has its own stable charge, and electrons come and go at that level. A neutral defect is the lowest of its neutral state and its charged ones with their carriers given to the crystal, at the band's edge or self-trapped. Each charge has the lowest sites, shape and spin that were found for it, so a level may join states on unlike sites. Levels are thermodynamic. Stable charges, structures and unlabelled values are HSE06's. A level at or just beyond an edge is of a localised state, and may lie inside the real gap, above all where HSE06's is too narrow. Another functional's values are for the same charges, from its own valence band, and may lie outside its own gap. They're left out where no such state was obtained in it, or its lowest isn't counted. A state isn't counted if a carrier has over 30% of its weight spread on the far half of the atoms, so shallow, hydrogen-like levels are missing, and such a donor or acceptor shows as charged across the gap. Nor is one in which the host breaks down at an extreme charge, by joining its anions with more holes than the parts bring or by further atoms leaving their sites, though most that have a milder charge's shape do count, as do most pairs with v_O at +2. Such states weren't searched in full. A state's energy is its cell's less the perfect cell's, with its electrons exchanged at the valence band's top and no reservoir for its atoms. Its nearest atoms are in Å from its middle. An atom's moment is the spin in its share of the cell, which can be a neighbour's dangling bond's. A small v is a vacancy.", "notes_with_values_in_HSE06_unless_they_name_another_method": ["Some of these results are doubtful; see the notes after them."], "band_gap_eV": {"HSE06": 5.69, "PBE0": 6.45, "r2SCAN": 4.59}, "binding_energies": {"at_fixed_charge": [{"reaction": "In_Hf(+1) + S_O(+6) → In_Hf–S_O(+7)", "doubt": "Undecided, since in HSE06 it would move by -2.1 eV with the rearranged states that aren't counted.", "binding_eV": {"HSE06": 1.87, "PBE0": 1.87}}, {"reaction": "In_Hf(-1) + S_O(+6) → In_Hf–S_O(+5)", "doubt": "Undecided, since in HSE06 it would move by -1.4 eV with the rearranged states that aren't counted.", "binding_eV": {"HSE06": 1.99, "PBE0": 2.0}}, {"reaction": "In_Hf(-1) + S_O(+4) → In_Hf–S_O(+3)", "binding_eV": {"HSE06": 1.74, "PBE0": 1.75, "r2SCAN": 1.63, "r2SCAN_in_the_large_cell": 1.6}}, {"reaction": "In_Hf(-1) + S_O(+2) → In_Hf–S_O(+1)", "binding_eV": {"HSE06": 1.01, "PBE0": 1.01, "r2SCAN": 0.95, "r2SCAN_in_the_large_cell": 0.97}}, {"reaction": "In_Hf(-1) + S_O(0) → In_Hf–S_O(-1)", "binding_eV": {"HSE06": 0.69, "PBE0": 0.7, "r2SCAN": 0.64, "r2SCAN_in_the_large_cell": 0.66}}], "by_fermi_level_in_HSE06": [{"fermi_level": "the host's own trapped hole's", "reaction": "In_Hf(+1) + S_O(+8) + 2 e⁻ → In_Hf–S_O(+7)", "doubt": "Undecided, since in HSE06 it would move by -1.6 eV with the rearranged states that aren't counted.", "binding_eV": {"HSE06": 1.24}}, {"fermi_level": "mid-gap", "reaction": "In_Hf(-1) + S_O(0) → In_Hf–S_O(-1)", "binding_eV": {"HSE06": 0.69}}, {"fermi_level": "the conduction band's bottom", "reaction": "In_Hf(-1) + S_O(-1) → In_Hf–S_O(-1) + e⁻", "binding_eV": {"HSE06": 0.57}}], "between_neutral_defects_in_HSE06": {"binding_eV": {"HSE06": 1.77}, "with_their_carriers_in_the_crystal": []}}, "stable_charges_in_HSE06": [7, 5, 3, 1, -1], "charge_transition_levels": [{"transition": "(+7/+5)", "above_valence_band_eV": {"HSE06": 0.4, "PBE0": 0.78}, "below_conduction_band_in_HSE06_eV": 5.29}, {"transition": "(+5/+3)", "above_valence_band_eV": {"HSE06": 1.14, "PBE0": 1.52}, "below_conduction_band_in_HSE06_eV": 4.54}, {"transition": "(+3/+1)", "above_valence_band_eV": {"HSE06": 1.83, "PBE0": 2.21, "r2SCAN": 1.01, "r2SCAN_in_the_large_cell": 1.01}, "below_conduction_band_in_HSE06_eV": 3.86}, {"transition": "(+1/-1)", "above_valence_band_eV": {"HSE06": 2.18, "PBE0": 2.56, "r2SCAN": 1.39, "r2SCAN_in_the_large_cell": 1.39}, "below_conduction_band_in_HSE06_eV": 3.51}], "levels_of_metastable_charges_between": [{"transition": "(+7/+6)", "above_valence_band_eV": {"HSE06": 1.28}, "below_conduction_band_in_HSE06_eV": 4.41}, {"transition": "(+5/+4)", "above_valence_band_eV": {"HSE06": 1.75}, "below_conduction_band_in_HSE06_eV": 3.94}, {"transition": "(+4/+3)", "above_valence_band_eV": {"HSE06": 0.53, "r2SCAN": -0.06}, "below_conduction_band_in_HSE06_eV": 5.15}, {"transition": "(+3/+2)", "above_valence_band_eV": {"HSE06": 2.4, "r2SCAN": 1.4}, "below_conduction_band_in_HSE06_eV": 3.29}, {"transition": "(+2/+1)", "above_valence_band_eV": {"HSE06": 1.26, "r2SCAN": 0.61}, "below_conduction_band_in_HSE06_eV": 4.43}, {"transition": "(+1/0)", "above_valence_band_eV": {"HSE06": 2.72, "r2SCAN": 1.78}, "below_conduction_band_in_HSE06_eV": 2.97}, {"transition": "(0/-1)", "above_valence_band_eV": {"HSE06": 1.65, "r2SCAN": 0.99}, "below_conduction_band_in_HSE06_eV": 4.04}], "parts_alone": {"In_Hf": {"stable_charges_in_HSE06": [1, 0, -1], "charge_transition_levels": [{"transition": "(+1/0)", "above_valence_band_eV": {"HSE06": 0.35, "PBE0": 0.73}, "below_conduction_band_in_HSE06_eV": 5.34}, {"transition": "(0/-1)", "above_valence_band_eV": {"HSE06": 0.57, "PBE0": 0.95, "r2SCAN": 0.09, "r2SCAN_in_the_large_cell": 0.07}, "below_conduction_band_in_HSE06_eV": 5.11}]}, "S_O": {"stable_charges_in_HSE06": [8, 6, 4, 2, 0, -1], "charge_transition_levels": [{"transition": "(+8/+6)", "above_valence_band_eV": {"HSE06": 0.42, "PBE0": 0.8, "r2SCAN": -0.34, "r2SCAN_in_the_large_cell": -0.28}, "below_conduction_band_in_HSE06_eV": 5.27}, {"transition": "(+6/+4)", "above_valence_band_eV": {"HSE06": 1.02, "PBE0": 1.39, "r2SCAN": 0.22, "r2SCAN_in_the_large_cell": 0.23}, "below_conduction_band_in_HSE06_eV": 4.67}, {"transition": "(+4/+2)", "above_valence_band_eV": {"HSE06": 1.46, "PBE0": 1.84, "r2SCAN": 0.67, "r2SCAN_in_the_large_cell": 0.69}, "below_conduction_band_in_HSE06_eV": 4.22}, {"transition": "(+2/0)", "above_valence_band_eV": {"HSE06": 2.02, "PBE0": 2.41, "r2SCAN": 1.23, "r2SCAN_in_the_large_cell": 1.24}, "below_conduction_band_in_HSE06_eV": 3.66}, {"transition": "(0/-1)", "above_valence_band_eV": {"HSE06": 5.57, "PBE0": 5.98, "r2SCAN": 4.71}, "below_conduction_band_in_HSE06_eV": 0.12}], "levels_of_metastable_charges_between": [{"transition": "(+8/+7)", "above_valence_band_eV": {"HSE06": 1.33, "r2SCAN": 0.43}, "below_conduction_band_in_HSE06_eV": 4.35}, {"transition": "(+6/+5)", "above_valence_band_eV": {"HSE06": 1.72, "r2SCAN": 0.73}, "below_conduction_band_in_HSE06_eV": 3.97}, {"transition": "(+5/+4)", "above_valence_band_eV": {"HSE06": 0.32, "r2SCAN": -0.29}, "below_conduction_band_in_HSE06_eV": 5.37}, {"transition": "(+4/+3)", "above_valence_band_eV": {"HSE06": 2.04, "PBE0": 2.42, "r2SCAN": 1.09, "r2SCAN_in_the_large_cell": 1.15}, "below_conduction_band_in_HSE06_eV": 3.64}, {"transition": "(+3/+2)", "above_valence_band_eV": {"HSE06": 0.88, "PBE0": 1.25, "r2SCAN": 0.25, "r2SCAN_in_the_large_cell": 0.24}, "below_conduction_band_in_HSE06_eV": 4.8}, {"transition": "(+2/+1)", "above_valence_band_eV": {"HSE06": 2.51, "PBE0": 2.9, "r2SCAN": 1.58, "r2SCAN_in_the_large_cell": 1.61}, "below_conduction_band_in_HSE06_eV": 3.18}, {"transition": "(+1/0)", "above_valence_band_eV": {"HSE06": 1.54, "PBE0": 1.92, "r2SCAN": 0.88, "r2SCAN_in_the_large_cell": 0.87}, "below_conduction_band_in_HSE06_eV": 4.15}]}}, "states": [{"method": "HSE06", "charge": 7, "stable_for_fermi_levels_eV": [0.0, 0.4], "net_spin_μB": 0, "structure": "One In lies on a 7-fold site of Hf, with 6 O at 2.01 to 2.50 Å. One S lies between the sites, with 5 O at 1.52 to 1.62 Å and 4 Hf at 2.65 to 3.21 Å. A 3-fold site of O is empty, 2.40 Å from the In and 3.28 Å from the S. Those two atoms are 3.09 Å apart. Of the host's other atoms, these have drawn apart: O–Hf from 2.16 to 3.04 Å and Hf–O from 2.14 to 2.99 Å.", "energy_eV": {"HSE06": 9784.738}, "of_which_Kumagai_Oba_correction_eV": 4.055, "nearest_atoms": ["In -0.61 0.66 -1.18", "S 0.41 -1.92 0.17", "O -1.02 -1.41 0.15", "O 0.62 -2.68 -1.17", "O 0.81 -1.35 1.63", "O 1.16 -0.64 -0.44", "O 0.28 -3.37 0.87", "O -1.61 1.37 0.47", "O 0.66 2.15 -1.61", "O -1.21 -0.87 -2.40", "O -1.77 1.77 -2.59", "Hf -1.08 2.88 1.80", "Hf 2.30 0.20 1.31", "O -0.13 1.88 3.36", "Hf -1.37 -2.58 2.02", "O 0.76 3.70 1.87", "Hf 2.73 -1.99 -1.49", "O 2.96 1.68 0.07", "O 2.65 1.63 2.68"]}, {"method": "HSE06", "charge": 6, "stable_for_fermi_levels_eV": null, "net_spin_μB": 1, "structure": "One In lies on a 7-fold site of Hf, with 6 O at 2.03 to 2.49 Å. One S lies between the sites, with 5 O at 1.56 to 1.73 Å and 4 Hf at 2.66 to 3.18 Å. A 3-fold site of O is empty, 2.38 Å from the In and 3.35 Å from the S. Those two atoms are 3.13 Å apart. Of the host's other atoms, these have drawn apart: O–Hf from 2.16 to 3.16 Å and Hf–O from 2.14 to 2.93 Å. Its largest moments, in μB, are 0.38 on S, 0.15 on O, 0.13 on O, 0.13 on O and 0.10 on O.", "energy_eV": {"HSE06": 9786.015}, "of_which_Kumagai_Oba_correction_eV": 2.934}, {"method": "HSE06", "charge": 5, "stable_for_fermi_levels_eV": [0.4, 1.14], "net_spin_μB": 0, "structure": "One In lies 0.68 Å from a 7-fold site of Hf, with 6 O at 2.01 to 2.53 Å and 1 S at 2.88 Å. One S lies between the sites, with 3 O at 1.52 to 1.57 Å, 3 Hf at 2.78 to 3.02 Å and 1 In at 2.88 Å. A 3-fold site of O is empty, 2.55 Å from the In and 2.71 Å from the S. Those two atoms are 2.88 Å apart. Of the host's other atoms, these have drawn apart: Hf–O from 2.04 to 2.96 Å.", "energy_eV": {"HSE06": 9785.533}, "of_which_Kumagai_Oba_correction_eV": 2.062, "nearest_atoms": ["In -1.42 -0.39 -0.57", "S 1.43 -0.02 -0.85", "O 0.51 1.16 -1.13", "O 0.58 -0.87 0.11", "O 2.36 0.67 0.21", "O -2.22 0.98 0.68", "O -1.48 -1.82 -1.99", "O -1.93 -1.89 0.80", "O -1.91 0.86 -2.18", "Hf -1.33 2.10 2.23", "Hf 1.87 -0.82 1.95", "O 3.24 0.91 -2.13", "O -0.32 1.03 3.72", "O 0.54 2.90 2.31", "O 0.48 -2.08 2.46", "O -4.01 -1.23 -0.25", "Hf 2.28 2.62 -1.03", "O 3.07 -1.84 0.66", "O 1.39 -2.17 -2.76", "O 2.42 0.78 3.04"], "next_state_found": {"method": "HSE06", "higher_by_eV": {"HSE06": 0.12}, "net_spin_μB": 0, "structure": "One S lies between the sites, with 3 O at 1.52 Å and 4 Hf at 2.85 to 3.13 Å. One In lies between the sites, with 6 O at 2.01 to 2.27 Å. A 7-fold site of Hf is empty, 1.68 Å from the S and 1.48 Å from the In. A 3-fold site of O is empty, 1.16 Å from the S and 3.28 Å from the In. The two empty sites are 2.14 Å apart. Those two atoms are 3.05 Å apart. Of the host's other atoms, these have drawn apart: Hf–O from 2.04 to 3.25 Å."}}, {"method": "HSE06", "charge": 4, "stable_for_fermi_levels_eV": null, "net_spin_μB": 1, "structure": "One In lies between the sites, with 6 O at 2.03 to 2.51 Å and 1 S at 2.66 Å. One S lies between the sites, with 2 O at 1.51 to 1.54 Å, 1 In at 2.66 Å and 2 Hf at 2.88 to 2.99 Å. A 7-fold site of Hf is empty, 1.58 Å from the In and 1.13 Å from the S. A 4-fold site of O is empty, 3.40 Å from the In and 1.68 Å from the S. The two empty sites are 2.24 Å apart. Those two atoms are 2.66 Å apart. Its largest moments, in μB, are 0.49 on S, 0.16 on O and 0.14 on O.", "energy_eV": {"HSE06": 9787.284}, "of_which_Kumagai_Oba_correction_eV": 1.23}, {"method": "HSE06", "charge": 3, "stable_for_fermi_levels_eV": [1.14, 1.83], "net_spin_μB": 0, "structure": "One In lies between the sites, with 6 O at 2.03 to 2.46 Å and 1 S at 2.59 Å. One S lies between the sites, with 2 O at 1.58 to 1.60 Å, 1 In at 2.59 Å and 2 Hf at 2.67 to 2.97 Å. A 7-fold site of Hf is empty, 1.44 Å from the In and 1.19 Å from the S. A 4-fold site of O is empty, 3.28 Å from the In and 1.56 Å from the S. The two empty sites are 2.24 Å apart. Those two atoms are 2.59 Å apart.", "energy_eV": {"HSE06": 9787.819}, "of_which_Kumagai_Oba_correction_eV": 0.651, "nearest_atoms": ["In 1.00 0.22 -1.43", "S -0.30 0.37 0.80", "O 0.78 1.04 1.73", "O -1.37 1.56 0.80", "O 1.35 2.16 -0.99", "O 2.00 -0.70 0.11", "O -0.55 -1.10 -1.81", "O -1.26 -3.22 0.72", "O 2.23 -1.32 -2.50", "O -2.98 -0.61 0.14", "Hf -0.18 -2.60 2.47", "O 1.72 1.05 -3.46", "O -0.95 1.58 -2.04", "Hf -2.63 0.05 2.07", "Hf -2.12 -2.16 -0.87", "O -1.33 -1.03 3.49", "O 1.45 -1.42 2.63", "Hf -0.28 2.81 2.48", "Hf 0.61 2.75 -2.93"], "next_state_found": {"method": "HSE06", "higher_by_eV": {"HSE06": 0.17}, "net_spin_μB": 0, "structure": "One S lies between the sites, with 3 O at 1.62 to 2.11 Å and 3 Hf at 2.51 to 3.06 Å. One In lies on a 7-fold site of Hf, with 6 O at 2.06 to 2.25 Å. A 3-fold site of O is empty, 1.97 Å from the S and 2.31 Å from the In. Those two atoms are 3.06 Å apart."}}, {"method": "HSE06", "charge": 2, "stable_for_fermi_levels_eV": null, "net_spin_μB": 1, "structure": "One S lies between the sites, with 2 O at 1.68 to 2.02 Å, 2 Hf at 2.50 to 2.61 Å and 1 In at 2.72 Å. One In lies on a 7-fold site of Hf, with 6 O at 2.07 to 2.34 Å and 1 S at 2.72 Å. A 3-fold site of O is empty, 1.48 Å from the S and 2.28 Å from the In. Those two atoms are 2.72 Å apart. Its largest moments, in μB, are 0.47 on S, 0.23 on O and 0.15 on O.", "energy_eV": {"HSE06": 9790.217}, "of_which_Kumagai_Oba_correction_eV": 0.322}, {"method": "HSE06", "charge": 1, "stable_for_fermi_levels_eV": [1.83, 2.18], "net_spin_μB": 0, "structure": "One S lies between the sites, with 1 O at 1.68 Å, 1 In at 2.42 Å and 2 Hf at 2.52 to 2.62 Å. One In lies 0.31 Å from a 7-fold site of Hf, with 6 O at 2.04 to 2.48 Å and 1 S at 2.42 Å. A 3-fold site of O is empty, 1.28 Å from the S and 2.29 Å from the In. Those two atoms are 2.42 Å apart.", "energy_eV": {"HSE06": 9791.474}, "of_which_Kumagai_Oba_correction_eV": 0.07, "nearest_atoms": ["S 0.28 -0.79 0.61", "In -0.78 1.29 0.00", "O 0.27 0.20 1.97", "O -1.42 2.60 -1.42", "O 1.12 2.09 0.40", "O -1.80 2.63 1.30", "Hf -0.31 -1.20 -2.63", "O -1.73 -0.04 -1.60", "Hf 2.47 -1.65 -0.30", "O -2.31 -0.10 1.16", "O 1.46 -2.12 -2.10", "Hf -1.19 -1.23 2.73", "O 1.19 -3.23 0.29", "O 0.90 0.36 -3.15", "O 2.97 -0.11 1.08", "O 0.59 -2.28 2.99", "O -1.26 -2.65 -1.29", "O -1.82 -2.70 1.31", "O 3.31 -0.06 -1.52"], "next_state_found": {"method": "HSE06", "higher_by_eV": {"HSE06": 0.05}, "net_spin_μB": 0, "structure": "One In lies on a 7-fold site of Hf, with 6 O at 2.08 to 2.31 Å. One S lies between the sites, with 1 O at 1.69 Å and 3 Hf at 2.48 to 2.59 Å. A 3-fold site of O is empty, 2.24 Å from the In and 1.34 Å from the S. Those two atoms are 3.32 Å apart."}}, {"method": "HSE06", "charge": 0, "stable_for_fermi_levels_eV": null, "net_spin_μB": 1, "structure": "One S lies 0.93 Å from a 3-fold site of O, with 1 In at 2.36 Å, 8 O at 2.36 to 2.99 Å and 3 Hf at 2.46 to 2.84 Å. One In lies 0.32 Å from a 7-fold site of Hf, with 6 O at 2.06 to 2.53 Å and 1 S at 2.36 Å. Those two atoms are 2.36 Å apart. Its largest moments, in μB, are 0.47 on S and 0.36 on O.", "energy_eV": {"HSE06": 9794.191}, "of_which_Kumagai_Oba_correction_eV": 0}, {"method": "HSE06", "charge": -1, "stable_for_fermi_levels_eV": [2.18, 5.69], "net_spin_μB": 0, "structure": "One S lies 0.66 Å from a 3-fold site of O, with 1 In at 2.32 Å, 3 Hf at 2.41 to 3.07 Å and 8 O at 2.71 to 3.07 Å. One In lies 0.35 Å from a 7-fold site of Hf, with 5 O at 2.07 to 2.35 Å and 1 S at 2.32 Å. Those two atoms are 2.32 Å apart.", "energy_eV": {"HSE06": 9795.837}, "of_which_Kumagai_Oba_correction_eV": 0.123, "nearest_atoms": ["S 0.45 -1.06 -0.18", "In -0.45 1.06 0.18", "O 1.43 1.89 0.40", "O -1.59 2.42 1.29", "O -1.13 2.25 -1.41", "O 0.25 0.31 2.29", "O -2.10 -0.36 1.08", "Hf 2.68 -1.94 -0.37", "Hf -0.01 -1.46 -2.63", "O 1.47 -3.53 0.25", "O -1.67 -0.41 -1.79", "O -1.08 -3.06 -1.44", "O 1.79 -2.48 -2.28"], "next_state_found": {"method": "HSE06", "higher_by_eV": {"HSE06": 0.25}, "net_spin_μB": 0, "structure": "One In lies on a 7-fold site of Hf, with 6 O at 2.12 to 2.30 Å and 1 S at 2.33 Å. One S lies 0.70 Å from a 3-fold site of O, with 1 In at 2.33 Å, 3 Hf at 2.38 to 3.05 Å and 7 O at 2.69 to 3.00 Å. Those two atoms are 2.33 Å apart."}}], "search": {"charges_tried": [-7, -6, -5, -4, -3, -2, -1, 0, 1, 2, 3, 4, 5, 6, 7, 8], "r2SCAN_relaxations_in_the_small_cell": 958, "r2SCAN_relaxations_in_the_main_cell": 118, "HSE06_relaxations": 64}, "host_crystal": {"lattice": "relaxed in r²SCAN", "primitive_cell_Å": ["5.1140 0.0000 -0.0063", "0.0000 5.1815 0.0000", "-0.8642 0.0000 5.2243"], "atoms_Å": ["Hf 0.8923 0.2168 1.5230", "Hf 3.3574 4.9648 3.6950", "Hf 3.7896 2.8075 1.0828", "Hf 0.4602 2.3740 4.1351", "O -0.1845 3.8465 2.7241", "O 4.4343 1.3350 2.4938", "O 4.0022 1.2557 5.1060", "O 0.2476 3.9258 0.1120", "O 1.6318 0.8613 3.4243", "O 2.6180 4.3202 1.7937", "O 2.1859 3.4521 4.4058", "O 2.0639 1.7294 0.8121"], "static_permittivity_in_r2SCAN_xx_yy_zz": [19.8, 18.3, 15.0], "supercells": {"small": {"atoms": 96, "nearest_image_Å": 10.6}, "main": {"atoms": 144, "nearest_image_Å": 12.4, "matrix": [[-1, 2, -1], [1, 2, 1], [2, -1, -1]], "k_point": [0.23, -0.23, -0.208]}, "large": {"atoms": 288, "nearest_image_Å": 15.9}}}, "notes_on_the_results": {"notes_with_values_in_HSE06_unless_they_name_another_method": ["In_Hf–S_O(+7) has a charge correction of 4.1 eV, so its energy is less sure.", "In_Hf–S_O(+7) fits a point charge poorly, so its correction may be off by 0.4 eV, by a rough estimate.", "In_Hf–S_O(+5) is metastable: in r²SCAN the same atoms are 0.59 eV lower as another defect, which isn't counted and wasn't itself searched. There: One S lies 0.94 Å from a 7-fold site of Hf, with 3 O at 1.52 to 1.53 Å, 1 In at 2.52 Å and 3 Hf at 3.00 to 3.25 Å. One In lies between the sites, with 5 O at 2.02 to 2.34 Å and 1 S at 2.52 Å. A 3-fold site of O is empty, 2.32 Å from the S and 2.09 Å from the In. Those two atoms are 2.52 Å apart.", "In_Hf–S_O(+5) fits a point charge poorly, so its correction may be off by 0.3 eV, by a rough estimate.", "As the cell gives it, In_Hf–S_O would also take the charge -3 within 0.3 eV of the conduction band. That isn't counted, as those electrons may be the host's own, and so may those of any level as near to that band.", "In_Hf–S_O(-4) has a state in which atoms of the host have left their sites, which isn't counted, whether the host or a guest holds the further electrons. It would lie under the more positive charges for a Fermi level above 5.61 eV.", "In_Hf(+1) has a state in which atoms of the host have joined or left their sites to take the further holes, which isn't counted. It would lie under the less positive charges for a Fermi level below 0.79 eV. The state that is given lies 0.66 eV above it.", "In_Hf(+2) has a state in which atoms of the host have joined or left their sites to take the further holes, which isn't counted. It would lie under the less positive charges for a Fermi level below 0.59 eV.", "S_O(+8) moves, in r²SCAN, by -0.21 eV in the large cell, so its energy isn't converged with the size.", "S_O(+8) has a charge correction of 6.5 eV, so its energy is less sure.", "S_O(+8) fits a point charge poorly, so its correction may be off by 0.3 eV, by a rough estimate.", "S_O(+6) has more of the host's atoms off their sites than at 0, so its further carriers may be held by the rearranged host as much as by the defect.", "S_O(+6) has a charge correction of 3.7 eV, so its energy is less sure.", "S_O(+6) fits a point charge poorly, so its correction may be off by 0.2 eV, by a rough estimate.", "S_O(+6) has a state in which atoms of the host have joined or left their sites, which isn't counted, whether the host or a guest holds the further holes. It would lie under the less positive charges for a Fermi level below 1.60 eV. The state that is given lies 1.44 eV above it.", "The search of In_Hf–S_O went no further than +8, its own limit, though its parts alone reach +9 in all, so near the valence band a level may be missing and the binding too weak.", "In HSE06 the host traps a hole by itself, 0.10 eV from the band's edge, so a further one that a defect holds no more than 0.05 eV deeper isn't counted."]}, "run_times": ["search of many r²SCAN relaxations, four at a time, in the small cell, 18 runs (96 atoms): 1,779 to 4,703 s each on 16 vCPUs (AMD EPYC).", "r²SCAN relaxation, in the main cell, 127 runs: 76 to 511 s each on 8 vCPUs (AMD EPYC, Intel Xeon).", "HSE06 band edges, in the primitive cell (12 atoms): 17 s on 32 vCPUs (AMD EPYC).", "r²SCAN band edges, in the primitive cell, 2 runs (12 atoms): 8 to 42 s each on 32 vCPUs (AMD EPYC).", "HSE06 relaxation, in the main cell, 65 runs: 7 to 32 s each on one H100.", "r²SCAN relaxation, in the large cell: 94 s on 32 vCPUs (AMD EPYC).", "r²SCAN relaxation, in the large cell, 8 runs: 7 to 23 s each on one H100.", "PBE0 relaxation, in the main cell, 9 runs: 7 to 14 s each on one H100.", "PBE0 band edges, in the primitive cell (12 atoms): 15 s on 32 vCPUs (AMD EPYC)."]}